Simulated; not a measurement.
{"material": "amorphous SiO₂/largely crystalline HfO₂ with an oxide layer of 75% Ac and 25% Y", "family": "dipole layers between amorphous silica and largely crystalline hafnia", "design": {"dopant": "Y", "codopant": "Ac", "share": 75}, "added_cations_1e14_per_cm2": {"Ac": 5.44, "Y": 1.81}, "method": "Learned potentials made this structure. NEP89 quenched the two films, and PET-MAD relaxed them, and then, with every mass set to 25 u, melted the middle of the stack at 5000 K, held it at 3200 K for 4.5 ps, cooled it to 1400 K in 9 ps and then to 100 K, and relaxed it. r²SCAN at 500 eV (PAW, Γ point, dipole correction) then relaxed it for up to 12 steps, towards 0.12 eV/Å. Atoms tagged 0 stayed where the potentials put them, and those tagged 2 moved as one body. The undoped stacks' and crystalline oxides' values were calculated beforehand in the DFT code, with the same PAW files. A threshold shift is the vacuum step of a blank, which is the same stack with a layer of HfO₂, less this stack's.", "check_against_measurements": "This method missed its check: for six elements, differences between mean shifts were 0.32 V off, where 0.25 was allowed and predicting no change gives 0.44. That supports a large change's direction, and not its size. The other quantities are unchecked. No measured shift was compared for Ac. Measured with Y alone, in other stacks: −0.14 V for 0.1 nm of its oxide, and −0.22 V for 0.7 nm (Zheng et al., IEEE Transactions on Electron Devices, 2022).", "limits": "There is no silicon channel, gate metal or fixed charge, and the layer was put at the interface by hand. The potentials have no explicit long-range electrostatics. PET-MAD's energies favour large dipoles more than r²SCAN's do, so it probably exaggerates differences between layers. The slab's free faces can set its gap. The melt's height is fixed by an assumed volume for each oxide, which the added thickness mostly repeats.", "note": "This is one small glass. Its step scatters from glass to glass by 0.6 to 1.2 V, depending on the layer, so only the mean of many is a prediction. A state's shares are as the DFT code divides it among the atoms, and another division would give other shares.", "zero_of_the_shifts": "The blank only adds HfO₂ to HfO₂, which should shift nothing, yet its vacuum step lies 0.26 ± 0.05 V from that of the stack with no layer, for an unknown cause. So the zero of these shifts is unsure by about that much, and those from the blank were mostly more negative than the measured ones.", "threshold_shift_of_all_cells_V": {"mean": -0.555, "standard_error": 0.07, "cells": 128, "mean_from_the_stack_with_no_layer": -0.291}, "r2SCAN": {"vacuum_step_hafnia_less_silica_eV": -1.276, "slab_gap_eV": 3.946, "highest_filled_state_shares": {"O": 0.94, "Si": 0.0, "Hf": 0.05, "Ac": 0.0, "Y": 0.0}, "lowest_empty_state_shares": {"O": 0.43, "Si": 0.0, "Hf": 0.56, "Ac": 0.0, "Y": 0.0}, "threshold_shift_V": -0.565, "largest_force_left_eV_per_angstrom": 0.391, "dopants": {"Ac": {"effective_coordination_number": 5.56, "oxygen_bond_angstrom": 2.541, "share_of_its_oxygens_on_Si": 0.58, "share_of_its_oxygens_on_Hf": 0.46}, "Y": {"effective_coordination_number": 4.2, "oxygen_bond_angstrom": 2.202, "share_of_its_oxygens_on_Si": 0.67, "share_of_its_oxygens_on_Hf": 0.33}}, "Si_O_Si_bridges": 39, "oxygens_on_one_Si": 18, "O_O_bonds": 0}, "structure_from_the_learned_potentials": {"cell_angstrom": [10.5, 10.5, 30.0], "elements": "O Si O Si O O Si Si O Si O Si O O O O Si O O O O Si Si O O O Si O O O O O Si O O O O Si O O O O Si O O Si Si Si O O O Si O O Si O O O O O O Si Si O O O O O Si Si Si Si O Hf O O Hf O O O Hf Hf O O O Hf O Hf O Hf O O Hf O O O O Hf O O O O O Hf Hf O O Hf Hf O O Hf Hf O Hf O O Hf O O O O O O O O Hf O Hf O Hf O O O O O O Hf O O O Hf Hf Hf O Ac O O O Ac O Ac O Ac O Y O Ac O O O Y Ac O", "tags": "00111000011111000101011110011001010101110110101111110011011000000000001111222222211212111121222212111111212122222222212111122221112212121111211111111111111111111111", "positions_angstrom": [[10.264, 2.8, 5.518], [2.263, 7.018, 7.062], [3.89, 4.781, 12.638], [9.908, 9.928, 17.073], [1.768, 7.271, 11.403], [3.798, 2.827, 8.307], [10.419, 5.594, 7.558], [8.931, 3.667, 6.027], [3.517, 6.931, 6.059], [5.723, 7.273, 11.08], [5.887, 2.998, 9.801], [4.374, 2.351, 9.776], [8.702, 2.799, 9.925], [4.619, 0.761, 10.291], [2.628, 7.058, 8.643], [5.298, 7.05, 7.883], [6.586, 6.3, 8.475], [8.983, 5.28, 18.609], [7.691, 7.498, 8.54], [8.952, 6.518, 10.695], [1.378, 5.684, 6.879], [2.064, 8.713, 12.276], [7.841, 9.38, 14.749], [10.262, 0.821, 10.627], [1.669, 9.732, 11.083], [4.754, 1.205, 6.366], [3.985, 2.627, 6.703], [7.184, 0.758, 10.421], [2.132, 3.323, 14.566], [5.816, 10.239, 8.336], [1.142, 0.468, 6.148], [6.171, 6.864, 12.554], [9.658, 3.0, 8.588], [6.092, 8.912, 10.738], [2.437, 2.69, 6.154], [4.758, 2.606, 14.562], [10.167, 6.987, 8.334], [0.749, 3.675, 13.732], [4.146, 7.35, 10.762], [8.518, 7.929, 14.558], [7.506, 3.908, 5.24], [2.673, 5.119, 10.28], [5.937, 10.311, 9.924], [3.308, 9.922, 7.458], [10.295, 2.392, 13.685], [5.055, 7.336, 6.296], [0.419, 10.002, 10.045], [9.09, 7.475, 9.431], [6.253, 6.082, 10.054], [7.272, 2.717, 12.106], [9.701, 8.866, 10.068], [2.825, 4.2, 11.607], [1.452, 8.335, 6.554], [1.031, 9.946, 8.555], [2.793, 6.714, 10.207], [3.401, 2.794, 10.982], [5.306, 8.948, 6.072], [1.327, 4.031, 12.222], [10.379, 4.996, 14.178], [5.923, 6.235, 5.43], [10.247, 4.506, 8.74], [1.723, 9.815, 7.133], [6.281, 4.722, 6.002], [6.855, 5.044, 7.491], [4.933, 3.802, 6.074], [8.547, 2.899, 7.41], [9.44, 5.187, 6.337], [0.447, 2.175, 8.003], [0.943, 2.064, 6.433], [4.836, 10.209, 7.031], [3.276, 2.305, 15.215], [7.22, 2.43, 10.512], [8.554, 10.162, 16.111], [2.42, 6.319, 20.456], [0.654, 6.479, 24.696], [0.649, 8.921, 24.758], [9.404, 2.533, 24.335], [2.4, 6.528, 22.737], [4.149, 6.478, 24.694], [2.401, 1.28, 22.753], [2.4, 7.774, 24.326], [9.601, 9.188, 20.393], [7.385, 4.744, 16.125], [9.4, 9.253, 22.944], [2.634, 6.231, 18.531], [5.903, 2.533, 24.335], [4.742, 2.494, 20.554], [6.071, 0.835, 20.367], [6.079, 3.952, 18.435], [2.598, 2.6, 20.798], [5.897, 6.532, 22.737], [2.28, 3.678, 19.188], [0.653, 5.115, 23.219], [2.401, 3.998, 22.938], [7.652, 8.921, 24.759], [0.651, 3.677, 24.754], [4.196, 10.478, 21.077], [9.401, 7.776, 24.328], [4.519, 5.501, 16.247], [0.622, 5.548, 21.021], [9.937, 2.132, 18.856], [0.697, 4.052, 17.043], [3.053, 2.719, 16.785], [9.206, 5.888, 20.432], [4.151, 10.367, 23.235], [1.001, 8.263, 20.165], [9.404, 6.528, 22.741], [5.864, 4.16, 20.381], [7.652, 10.369, 23.238], [5.902, 4.003, 22.94], [7.652, 1.235, 24.712], [2.402, 2.53, 24.336], [0.651, 10.367, 23.236], [9.405, 3.999, 22.936], [7.654, 5.115, 23.217], [0.654, 1.234, 24.712], [4.149, 8.919, 24.756], [9.53, 1.905, 20.815], [4.152, 1.233, 24.711], [6.075, 9.248, 19.681], [4.001, 5.028, 21.097], [7.495, 2.549, 20.379], [6.457, 0.994, 18.388], [5.902, 9.257, 22.948], [7.655, 3.678, 24.75], [5.902, 1.284, 22.753], [5.9, 7.775, 24.326], [9.135, 9.768, 18.523], [2.696, 9.614, 19.892], [1.725, 6.464, 15.93], [4.151, 5.114, 23.219], [2.4, 9.253, 22.945], [7.588, 5.028, 21.164], [9.402, 1.28, 22.754], [0.273, 0.147, 21.08], [7.649, 6.48, 24.69], [3.777, 7.87, 20.666], [1.304, 2.33, 17.953], [0.639, 2.872, 21.256], [6.256, 9.525, 15.247], [4.15, 3.676, 24.752], [2.557, 5.049, 16.972], [6.143, 5.725, 17.381], [5.775, 7.66, 20.752], [3.463, 9.053, 13.006], [5.808, 4.765, 13.824], [3.198, 9.327, 18.079], [3.15, 0.697, 14.942], [5.821, 6.211, 19.481], [7.958, 2.774, 17.687], [0.529, 0.58, 16.939], [9.677, 6.164, 16.412], [7.173, 7.392, 17.204], [9.87, 6.918, 12.728], [0.959, 8.6, 13.462], [9.13, 1.319, 12.339], [2.203, 1.113, 19.504], [2.317, 8.852, 15.875], [7.912, 10.34, 13.448], [8.299, 7.66, 20.513], [0.081, 8.525, 16.694], [6.703, 9.449, 17.576], [5.055, 0.239, 13.419], [7.961, 0.025, 21.072]]}, "structure_after_r2SCAN": {"cell_angstrom": [10.5, 10.5, 30.0], "elements": "O Si O Si O O Si Si O Si O Si O O O O Si O O O O Si Si O O O Si O O O O O Si O O O O Si O O O O Si O O Si Si Si O O O Si O O Si O O O O O O Si Si O O O O O Si Si Si Si O Hf O O Hf O O O Hf Hf O O O Hf O Hf O Hf O O Hf O O O O Hf O O O O O Hf Hf O O Hf Hf O O Hf Hf O Hf O O Hf O O O O O O O O Hf O Hf O Hf O O O O O O Hf O O O Hf Hf Hf O Ac O O O Ac O Ac O Ac O Y O Ac O O O Y Ac O", "tags": "00111000011111000101011110011001010101110110101111110011011000000000001111222222211212111121222212111111212122222222212111122221112212121111211111111111111111111111", "positions_angstrom": [[10.264, 2.8, 5.518], [2.263, 7.018, 7.062], [3.752, 4.712, 12.594], [9.78, 9.61, 16.833], [1.679, 7.227, 11.291], [3.798, 2.827, 8.307], [10.419, 5.594, 7.558], [8.931, 3.667, 6.027], [3.517, 6.931, 6.059], [5.675, 7.213, 11.071], [5.851, 2.966, 9.89], [4.343, 2.312, 9.784], [8.657, 2.824, 9.883], [4.601, 0.72, 10.284], [2.628, 7.058, 8.643], [5.298, 7.05, 7.883], [6.586, 6.3, 8.475], [8.814, 4.691, 18.344], [7.691, 7.498, 8.54], [8.905, 6.458, 10.652], [1.378, 5.684, 6.879], [1.907, 8.651, 12.178], [7.723, 8.991, 14.548], [10.183, 0.827, 10.517], [1.614, 9.744, 11.037], [4.754, 1.205, 6.366], [3.985, 2.627, 6.703], [7.176, 0.719, 10.399], [2.107, 3.122, 14.452], [5.816, 10.239, 8.336], [1.142, 0.468, 6.148], [6.095, 6.794, 12.531], [9.658, 3.0, 8.588], [6.011, 8.885, 10.749], [2.437, 2.69, 6.154], [4.696, 2.299, 14.335], [10.167, 6.987, 8.334], [0.677, 3.34, 13.619], [4.106, 7.27, 10.728], [8.471, 7.586, 14.334], [7.506, 3.908, 5.24], [2.582, 5.052, 10.23], [5.92, 10.278, 9.92], [3.308, 9.922, 7.458], [10.403, 1.956, 13.532], [5.055, 7.336, 6.296], [0.364, 9.998, 10.005], [9.081, 7.458, 9.435], [6.226, 6.046, 10.03], [7.336, 2.611, 12.123], [9.667, 8.857, 10.045], [2.723, 4.115, 11.553], [1.452, 8.335, 6.554], [1.031, 9.946, 8.555], [2.755, 6.642, 10.181], [3.301, 2.716, 10.93], [5.306, 8.948, 6.072], [1.207, 3.918, 12.15], [10.183, 4.51, 14.139], [5.923, 6.235, 5.43], [10.247, 4.506, 8.74], [1.723, 9.815, 7.133], [6.281, 4.722, 6.002], [6.855, 5.044, 7.491], [4.933, 3.802, 6.074], [8.547, 2.899, 7.41], [9.44, 5.187, 6.337], [0.447, 2.175, 8.003], [0.943, 2.064, 6.433], [4.836, 10.209, 7.031], [3.249, 2.02, 15.044], [7.229, 2.395, 10.526], [8.399, 9.807, 15.899], [2.443, 5.199, 19.989], [0.576, 5.872, 24.421], [0.571, 8.314, 24.482], [9.326, 1.926, 24.059], [2.322, 5.922, 22.462], [4.072, 5.871, 24.419], [2.323, 0.674, 22.478], [2.322, 7.168, 24.051], [9.514, 8.656, 20.024], [7.352, 4.25, 15.842], [9.322, 8.646, 22.669], [2.601, 5.562, 18.095], [5.825, 1.926, 24.06], [4.665, 1.891, 20.281], [5.993, 0.227, 20.102], [6.0, 3.357, 18.092], [2.588, 1.544, 20.561], [5.82, 5.926, 22.461], [2.232, 3.141, 19.313], [0.575, 4.509, 22.944], [2.323, 3.392, 22.662], [7.574, 8.314, 24.484], [0.574, 3.071, 24.478], [3.935, 9.951, 20.77], [9.323, 7.17, 24.052], [4.552, 5.136, 15.883], [0.552, 4.952, 20.712], [9.928, 1.874, 18.649], [0.736, 3.756, 16.863], [3.058, 2.447, 16.609], [9.13, 5.314, 20.141], [4.073, 9.761, 22.96], [0.791, 7.829, 19.551], [9.326, 5.922, 22.465], [5.871, 3.505, 20.046], [7.574, 9.762, 22.962], [5.825, 3.397, 22.665], [7.574, 0.629, 24.437], [2.324, 1.924, 24.06], [0.573, 9.761, 22.961], [9.327, 3.392, 22.66], [7.577, 4.508, 22.941], [0.577, 0.627, 24.437], [4.071, 8.312, 24.48], [9.521, 1.318, 20.542], [4.074, 0.626, 24.436], [5.902, 8.628, 19.502], [4.142, 4.481, 20.852], [7.395, 1.951, 20.087], [6.314, 0.398, 18.141], [5.824, 8.65, 22.672], [7.577, 3.071, 24.475], [5.824, 0.678, 22.478], [5.822, 7.168, 24.051], [9.015, 9.535, 18.296], [2.613, 8.847, 19.444], [1.631, 6.189, 15.425], [4.073, 4.508, 22.943], [2.322, 8.647, 22.669], [7.526, 4.447, 20.898], [9.324, 0.673, 22.479], [0.21, -0.445, 20.832], [7.572, 5.874, 24.415], [3.568, 7.117, 20.248], [1.267, 2.054, 17.758], [0.639, 2.148, 21.089], [6.142, 9.053, 15.066], [4.073, 3.069, 24.476], [2.518, 4.741, 16.327], [6.114, 5.181, 17.115], [5.534, 6.981, 20.476], [3.294, 8.836, 12.96], [5.813, 4.543, 13.625], [3.33, 8.686, 17.695], [3.037, 0.445, 14.775], [5.798, 5.614, 19.171], [7.899, 2.174, 17.357], [0.354, 0.311, 16.667], [9.547, 5.794, 16.272], [7.143, 6.871, 16.991], [10.004, 6.506, 12.654], [0.73, 8.544, 13.282], [9.044, 0.991, 12.297], [2.094, 0.435, 19.024], [2.148, 8.646, 15.51], [7.738, 10.042, 13.309], [8.303, 7.087, 20.142], [-0.052, 8.199, 16.498], [6.45, 8.879, 17.334], [5.019, -0.044, 13.285], [7.841, -0.554, 20.826]]}, "run_times": ["melt and quench of 2 cells with the learned potential PET-MAD, 64 runs (164 atoms): 2,298 to 8,428 s each on 4 vCPUs (AMD EPYC, Intel Xeon).", "r²SCAN relaxation, 128 runs (164 atoms): 363 to 3,059 s each on 16 vCPUs (AMD EPYC, Intel Xeon).", "HSE06 single point, 4 runs (164 atoms): 1,008 to 1,417 s each on 16 vCPUs (AMD EPYC, Intel Xeon)."]}